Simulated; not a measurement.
{"material": "amorphous SiO₂/largely crystalline HfO₂ with an oxide layer of 50% Po and 50% Y, at 3.6×10¹⁴ cations/cm²", "family": "thinner and thicker dipole layers between amorphous silica and largely crystalline hafnia", "design": {"dopant": "Y", "codopant": "Po", "share": 50, "cations": 4}, "added_cations_1e14_per_cm2": {"Po": 1.81, "Y": 1.81}, "method": "Learned potentials made this structure. NEP89 quenched the two films, and PET-MAD relaxed them, and then, with every mass set to 25 u, melted the middle of the stack at 5000 K, held it at 3200 K for 4.5 ps, cooled it to 1400 K in 9 ps and then to 100 K, and relaxed it. r²SCAN at 500 eV (PAW, Γ point, dipole correction) then relaxed it for up to 12 steps, towards 0.12 eV/Å. Atoms tagged 0 stayed where the potentials put them, and those tagged 2 moved as one body. The undoped stacks' and crystalline oxides' values were calculated beforehand in the DFT code, with the same PAW files. A threshold shift is the vacuum step of a blank, which is the same stack with a layer of HfO₂, less this stack's. The blank's layer has as many cations as this one. What HSE06 adds to the blank is taken from a blank with eight. No cell was tested for whether bonds still join the silica to the hafnia.", "check_against_measurements": "At this dose the method failed its check. With La, Al and Y, mean shifts from the blank were 0.165 V off, where predicting no shift gives 0.166, though the three came out in the measured order. From the stack with no layer, which wasn't the check's zero, they were 0.05 V off. The measured values were interpolated or scaled from other doses, and the other elements and quantities are unchecked at this one. No measured shift was compared for Po. Measured with Y alone, in other stacks: −0.14 V for 0.1 nm of its oxide, and −0.22 V for 0.7 nm (Zheng et al., IEEE Transactions on Electron Devices, 2022).", "limits": "There is no silicon channel, gate metal or fixed charge, and the layer was put at the interface by hand. The potentials have no explicit long-range electrostatics. PET-MAD's energies favour large dipoles more than r²SCAN's do, so it probably exaggerates differences between layers. The slab's free faces can set its gap. The melt's height is fixed by an assumed volume for each oxide, which the added thickness mostly repeats.", "note": "This is one small glass. Its step scatters from glass to glass by 0.6 to 1.2 V, depending on the layer, so only the mean of many is a prediction. A state's shares are as the DFT code divides it among the atoms, and another division would give other shares.", "zero_of_the_shifts": "The blank only adds HfO₂ to HfO₂, which should shift nothing, yet its vacuum step lies 0.21 ± 0.05 V from that of the stack with no layer, for an unknown cause. So the zero of these shifts is unsure by about that much, and those from the blank were mostly more negative than the measured ones.", "threshold_shift_of_all_cells_V": {"mean": -0.517, "standard_error": 0.073, "cells": 127, "mean_from_the_stack_with_no_layer": -0.297}, "r2SCAN": {"vacuum_step_hafnia_less_silica_eV": -1.476, "slab_gap_eV": 3.341, "highest_filled_state_shares": {"Si": 0.02, "O": 0.95, "Hf": 0.01, "Y": 0.0, "Po": 0.01}, "lowest_empty_state_shares": {"Si": 0.01, "O": 0.44, "Hf": 0.01, "Y": 0.01, "Po": 0.52}, "threshold_shift_V": -0.331, "largest_force_left_eV_per_angstrom": 0.462, "dopants": {"Po": {"effective_coordination_number": 3.63, "oxygen_bond_angstrom": 2.051, "share_of_its_oxygens_on_Si": 0.88, "share_of_its_oxygens_on_Hf": 0.12}, "Y": {"effective_coordination_number": 4.23, "oxygen_bond_angstrom": 2.208, "share_of_its_oxygens_on_Si": 0.56, "share_of_its_oxygens_on_Hf": 0.44}}, "Si_O_Si_bridges": 41, "oxygens_on_one_Si": 14, "O_O_bonds": 0}, "structure_from_the_learned_potentials": {"cell_angstrom": [10.5, 10.5, 28.0], "elements": "Si O O Si O O Si O O O O O O O O O O O Si Si O Si O O O O Si Si O O Si O O Si Si O Si O Si Si O O O O Si Si O O O O O O O Si Si O O O Si Si Si O O Si O O O Si O O O Si O Hf Hf O Hf O O O Hf O O Hf O O O O O O Hf Hf Hf O O O O Hf O Hf Hf O O Hf Hf O O Hf O Hf Hf O Hf O Hf O Hf O O O O O Hf O O Hf O O O Hf O O O O O O O O O O O Hf O Hf Y O Po O O O Po O Y O O", "tags": "11011001011100100110111101100100010001010000011110010010001101101000101011122212211221222112121122221112122112222112111122112212112121122122111211111111111", "positions_angstrom": [[9.209, 6.754, 11.277], [3.331, 6.916, 9.665], [6.627, 9.704, 5.401], [1.426, 1.524, 14.663], [10.16, 7.068, 14.838], [6.718, 4.893, 7.594], [4.509, 2.993, 8.308], [5.869, 2.934, 9.168], [7.6, 8.615, 7.692], [2.412, 0.342, 15.238], [9.745, 5.248, 11.498], [6.954, 8.819, 10.353], [5.556, 5.339, 5.257], [1.045, 4.351, 5.918], [3.944, 9.615, 9.804], [8.348, 3.036, 8.258], [1.243, 9.675, 5.532], [7.696, 4.461, 10.232], [5.068, 3.912, 13.797], [0.204, 8.68, 6.308], [3.231, 8.208, 11.923], [7.159, 8.605, 11.986], [2.121, 2.141, 13.316], [9.272, 9.714, 9.696], [4.457, 6.346, 7.377], [8.068, 9.698, 12.716], [4.273, 9.001, 12.954], [7.862, 9.688, 6.477], [9.864, 2.401, 6.221], [7.891, 7.13, 12.125], [4.021, 10.445, 8.417], [7.293, 3.114, 5.809], [2.915, 6.08, 5.284], [0.747, 2.386, 9.703], [3.371, 5.82, 8.44], [4.822, 3.277, 6.728], [7.117, 3.914, 8.838], [10.441, 1.003, 14.334], [1.555, 5.878, 6.174], [8.904, 3.844, 11.194], [3.652, 4.265, 8.857], [3.831, 10.454, 5.297], [1.917, 5.953, 7.755], [3.85, 1.557, 8.507], [6.113, 4.17, 6.256], [2.979, 8.367, 10.32], [8.932, 7.188, 9.723], [1.293, 8.89, 14.054], [4.172, 0.076, 12.842], [1.891, 1.73, 6.15], [5.171, 9.845, 7.435], [1.953, 2.82, 10.665], [8.015, 0.734, 6.966], [0.844, 2.901, 6.654], [2.499, 9.267, 15.161], [9.223, 9.119, 5.799], [2.683, 10.059, 7.582], [0.941, 3.118, 8.268], [0.352, 9.733, 9.306], [8.153, 8.59, 9.275], [2.395, 0.167, 6.095], [0.784, 0.781, 9.394], [2.311, 8.541, 16.593], [8.362, 2.306, 6.787], [1.45, 8.869, 10.145], [4.749, 7.971, 5.378], [0.517, 7.113, 5.916], [4.431, 6.442, 5.763], [10.42, 7.637, 12.031], [0.293, 8.938, 7.915], [9.87, 2.838, 10.384], [5.069, 9.499, 5.836], [10.256, 9.186, 16.843], [5.641, 2.104, 18.534], [8.806, 0.149, 17.41], [3.595, 9.101, 20.923], [4.712, 7.353, 21.212], [6.077, 0.35, 22.685], [2.375, 7.43, 18.841], [3.593, 5.606, 20.924], [4.71, 0.352, 21.21], [7.899, 5.905, 17.705], [5.727, 8.401, 12.688], [7.376, 9.095, 22.313], [3.595, 2.104, 20.922], [10.289, 7.37, 18.941], [8.845, 5.599, 20.924], [6.121, 2.096, 20.726], [8.52, 0.346, 22.735], [7.956, 8.759, 17.979], [9.247, 7.349, 17.042], [2.127, 9.1, 22.317], [1.228, 5.583, 18.58], [3.271, 3.854, 22.736], [8.172, 4.186, 15.573], [10.166, 3.94, 19.138], [8.52, 3.844, 22.734], [4.709, 3.855, 21.21], [8.524, 7.348, 22.741], [7.372, 2.095, 22.311], [3.119, 3.67, 16.504], [7.867, 7.484, 15.497], [4.531, 2.418, 16.984], [2.124, 2.102, 22.312], [3.838, 7.304, 17.397], [0.828, 3.852, 22.686], [8.846, 9.095, 20.923], [1.143, 9.124, 18.504], [5.933, 5.309, 13.827], [9.964, 7.347, 21.215], [9.96, 3.847, 21.211], [0.875, 9.091, 20.733], [7.375, 5.596, 22.313], [10.1, 0.216, 19.102], [6.086, 9.311, 18.544], [3.276, 7.354, 22.743], [0.878, 1.998, 18.58], [7.202, 3.548, 18.32], [1.995, 0.41, 18.318], [4.816, 0.333, 19.16], [6.123, 9.094, 20.729], [6.083, 7.348, 22.686], [6.91, 5.79, 15.439], [2.676, 5.634, 17.021], [6.078, 3.85, 22.684], [2.124, 5.603, 22.316], [2.053, 3.626, 18.394], [0.871, 2.096, 20.728], [4.47, 3.599, 12.278], [8.972, 4.016, 17.465], [6.122, 5.598, 20.728], [5.019, 8.853, 17.014], [0.872, 5.596, 20.73], [9.694, 2.088, 17.304], [5.982, 2.695, 14.293], [3.27, 0.354, 22.735], [8.844, 2.095, 20.92], [5.374, 5.838, 16.812], [0.833, 7.347, 22.691], [0.829, 0.352, 22.685], [4.831, 3.963, 19.138], [6.18, 5.381, 18.66], [5.16, 7.263, 19.056], [9.96, 0.346, 21.211], [8.038, 2.247, 14.355], [3.775, 8.529, 14.454], [3.441, 1.896, 11.827], [8.205, 0.294, 15.536], [1.524, 2.63, 15.869], [8.402, 3.154, 12.509], [1.097, 6.906, 13.517], [10.374, 5.541, 17.085], [9.413, 9.459, 14.336], [3.768, 4.2, 14.729], [7.051, 0.676, 18.141]]}, "structure_after_r2SCAN": {"cell_angstrom": [10.5, 10.5, 28.0], "elements": "Si O O Si O O Si O O O O O O O O O O O Si Si O Si O O O O Si Si O O Si O O Si Si O Si O Si Si O O O O Si Si O O O O O O O Si Si O O O Si Si Si O O Si O O O Si O O O Si O Hf Hf O Hf O O O Hf O O Hf O O O O O O Hf Hf Hf O O O O Hf O Hf Hf O O Hf Hf O O Hf O Hf Hf O Hf O Hf O Hf O O O O O Hf O O Hf O O O Hf O O O O O O O O O O O Hf O Hf Y O Po O O O Po O Y O O", "tags": "11011001011100100110111101100100010001010000011110010010001101101000101011122212211221222112121122221112122112222112111122112212112121122122111211111111111", "positions_angstrom": [[9.034, 6.846, 11.378], [3.297, 6.936, 9.642], [6.627, 9.704, 5.401], [1.413, 1.945, 14.662], [9.832, 7.71, 14.819], [6.718, 4.893, 7.594], [4.509, 2.993, 8.308], [5.864, 2.947, 9.184], [7.6, 8.615, 7.692], [2.469, 0.776, 15.126], [9.518, 5.339, 11.701], [6.829, 8.879, 10.299], [5.556, 5.339, 5.257], [1.045, 4.351, 5.918], [3.934, 9.589, 9.778], [8.348, 3.036, 8.258], [1.243, 9.675, 5.532], [7.676, 4.484, 10.221], [4.302, 4.738, 13.527], [0.204, 8.68, 6.308], [3.148, 8.228, 11.904], [7.02, 8.805, 11.946], [2.061, 2.654, 13.347], [9.213, 9.635, 9.722], [4.457, 6.346, 7.377], [7.934, 9.974, 12.537], [4.066, 9.245, 12.838], [7.862, 9.688, 6.477], [9.864, 2.401, 6.221], [7.724, 7.326, 12.198], [4.021, 10.445, 8.417], [7.293, 3.114, 5.809], [2.915, 6.08, 5.284], [0.706, 2.366, 9.692], [3.371, 5.82, 8.44], [4.822, 3.277, 6.728], [7.117, 3.914, 8.838], [10.492, 1.313, 14.34], [1.555, 5.878, 6.174], [8.84, 3.907, 11.244], [3.652, 4.265, 8.857], [3.831, 10.454, 5.297], [1.917, 5.953, 7.755], [3.85, 1.557, 8.507], [6.113, 4.17, 6.256], [2.933, 8.383, 10.296], [8.761, 7.149, 9.791], [1.141, 9.314, 13.882], [3.776, 0.278, 12.551], [1.891, 1.73, 6.15], [5.171, 9.845, 7.435], [2.036, 2.492, 10.57], [8.015, 0.734, 6.966], [0.844, 2.901, 6.654], [2.331, 9.705, 15.015], [9.223, 9.119, 5.799], [2.683, 10.059, 7.582], [0.941, 3.118, 8.268], [0.277, 9.726, 9.305], [8.062, 8.567, 9.286], [2.395, 0.167, 6.095], [0.533, 0.806, 9.289], [1.899, 9.032, 16.424], [8.362, 2.306, 6.787], [1.414, 8.929, 10.144], [4.749, 7.971, 5.378], [0.517, 7.113, 5.916], [4.431, 6.442, 5.763], [10.29, 7.746, 12.015], [0.293, 8.938, 7.915], [9.953, 2.999, 10.504], [5.069, 9.499, 5.836], [9.809, 9.723, 16.677], [5.258, 2.635, 18.392], [8.384, 0.696, 17.186], [3.102, 9.634, 20.763], [4.22, 7.885, 21.052], [5.585, 0.882, 22.524], [1.89, 7.983, 18.741], [3.101, 6.139, 20.764], [4.218, 0.884, 21.049], [7.385, 6.405, 17.475], [5.587, 8.774, 12.675], [6.883, 9.628, 22.153], [3.102, 2.636, 20.762], [9.802, 7.873, 18.755], [8.353, 6.131, 20.764], [5.629, 2.628, 20.566], [8.027, 0.878, 22.574], [7.496, 9.312, 17.753], [8.779, 7.873, 16.829], [1.635, 9.632, 22.156], [0.702, 6.117, 18.429], [2.778, 4.386, 22.576], [7.452, 4.556, 15.458], [9.688, 4.471, 18.969], [8.027, 4.377, 22.573], [4.217, 4.387, 21.05], [8.032, 7.88, 22.58], [6.88, 2.628, 22.15], [2.837, 4.28, 16.511], [7.403, 7.922, 15.326], [4.396, 3.086, 16.702], [1.632, 2.635, 22.152], [3.353, 7.823, 17.316], [0.336, 4.385, 22.526], [8.354, 9.628, 20.763], [0.659, 9.653, 18.364], [5.445, 5.876, 13.702], [9.471, 7.88, 21.055], [9.467, 4.38, 21.05], [0.383, 9.623, 20.572], [6.882, 6.129, 22.153], [9.616, 0.763, 18.922], [5.643, 9.85, 18.383], [2.784, 7.887, 22.582], [0.447, 2.531, 18.405], [6.805, 4.089, 18.333], [1.548, 0.913, 18.227], [4.385, 0.891, 18.986], [5.631, 9.626, 20.568], [5.59, 7.88, 22.526], [6.372, 6.31, 15.355], [2.141, 6.207, 16.921], [5.586, 4.383, 22.524], [1.632, 6.135, 22.156], [1.622, 4.173, 18.296], [0.379, 2.628, 20.568], [3.607, 4.576, 12.086], [8.488, 4.509, 17.301], [5.63, 6.13, 20.568], [4.554, 9.368, 16.89], [0.38, 6.129, 20.57], [9.288, 2.631, 17.123], [5.015, 3.237, 13.67], [2.778, 0.886, 22.574], [8.352, 2.627, 20.76], [4.822, 6.297, 16.718], [0.341, 7.879, 22.531], [0.336, 0.884, 22.525], [4.344, 4.493, 18.946], [5.727, 5.898, 18.54], [4.718, 7.796, 18.921], [9.468, 0.879, 21.05], [7.09, 2.729, 14.207], [3.581, 8.858, 14.383], [3.508, 2.438, 11.99], [7.856, 0.925, 15.273], [1.407, 3.004, 15.916], [8.171, 3.167, 12.482], [0.846, 7.296, 13.658], [9.858, 6.012, 16.899], [9.28, 10.074, 14.162], [3.198, 4.994, 14.686], [6.619, 1.217, 17.906]]}, "run_times": ["melt and quench of 2 cells with the learned potential PET-MAD, 64 runs (155 atoms): 2,011 to 4,575 s each on 4 vCPUs (AMD EPYC, Intel Xeon).", "r²SCAN relaxation, 128 runs (155 atoms): 317 to 1,698 s each on 16 vCPUs (AMD EPYC, Intel Xeon).", "HSE06 single point, 4 runs (155 atoms): 602 to 861 s each on 16 vCPUs (AMD EPYC)."]}